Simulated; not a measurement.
{"formula": "Ba4SiP4", "space_group": "P-43n", "property": "refractive index and optical absorption", "method": {"name": "r²SCAN+rVV10 by independent particles, moved to HSE06's gap, without excitons, local fields, phonons or spin–orbit coupling", "program": "dft", "known_error": "In our tests on 54 crystals with direct gaps over 1.2 eV, it missed the refractive index measured below the gap by 3% on average, while Abbe numbers were about a quarter too high, and absorption near the edge was often only half the measured."}, "notes": ["The onsets share the error of HSE06's gap. In our tests on 150 semiconductors to which it gave 1 to 4 eV, HSE06 missed the measured gap by 0.3 eV on average, and was up to about 1 eV too narrow in ionic ones.", "The remaining notes are on the crystal's structure and ground state.", "The gap in r²SCAN+rVV10 is typically 20 to 30% too narrow, by our tests."], "caution": "Some of these results are doubtful; see the notes after them.", "values": {"refractive_index_at_long_wavelengths": 2.8, "electronic_permittivity": 7.87, "refractive_index_at_589_nm": 3.58, "abbe_number": null, "onset_of_direct_absorption_at_1_per_μm_eV": 1.79, "onset_above_band_gap_eV": 0.04, "onset_of_direct_absorption_at_10_per_μm_eV": 2.08, "direct_absorption_at_589_nm_per_μm": 12, "efficiency_of_an_ideal_solar_cell_0.5_μm_thick_by_direct_absorption_percent": 26.8}, "structure": {"cell": {"a": 13.02}, "sites": [["Ba", "8e", 0.1462, 0.1462, 0.1462], ["Ba", "24i", 0.093, 0.3538, 0.8668], ["Si", "2a", 0, 0, 0], ["Si", "6c", 0.25, 0.5, 0], ["P", "8e", 0.3984, 0.3984, 0.3984], ["P", "24i", 0.101, 0.3462, 0.6086]], "relaxed_in": "r²SCAN+rVV10", "starting_structure": "a calculated one from the Materials Project"}, "ground_state": {"method": "r²SCAN+rVV10", "program": "dft", "energy_above_hull_meV_per_atom": 0, "magnetic_order": "none"}, "notes_on_the_results": {"notes": ["Every transition is moved up by 0.44 eV, which makes the least direct gap 1.75 eV, as in HSE06. That is also its band gap.", "The transition across r²SCAN+rVV10's least direct gap, at Γ, is forbidden or nearly so: its Kane energy 2|p|²/m is under 0.01 eV. The first transition at that point whose mean Kane energy is 1 eV or more lies 0.06 eV higher.", "Up to 9 eV, the mean ε₂, smoothed, has a peak of 10 at 5.2 eV.", "Light of 589 nm lies above the direct gap, so the index there is the real part of a complex one, which we haven't tested and which can change fast with the wavelength. The index doesn't rise from 656 nm to 486, where it is 3.47 and 3.15, so it has no Abbe number.", "Sunlight (AM1.5G) offers 21.1 mA/cm² above the band gap of 1.75 eV, of which a film 500 nm thick on a mirror, with no reflection at its front, absorbs 20.1. With only the radiative loss of a perfect absorber with that gap, a film's efficiency would be 26.8%."]}, "run_times": {"this_property": ["HSE06 single point (72 atoms, 4 k-points): 38 s on 32 vCPUs (AMD EPYC).", "r²SCAN+rVV10 single point with independent-particle optics (72 atoms, 3×3×3 k-mesh, 542 empty bands): 30 min on 32 vCPUs (AMD EPYC).", "r²SCAN+rVV10 single point with independent-particle optics (72 atoms, 3×3×3 k-mesh, 1 k-point for the optics, 272 empty bands): 2.7 min on 16 vCPUs (AMD EPYC).", "Together these used 17 vCPU-hours."]}}